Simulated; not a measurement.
{"formula": "Mg5In3", "space_group": "Fmmm", "property": "Bader charges", "method": {"name": "r²SCAN, with Bader's analysis of the density", "program": "our DFT code", "known_error": "In our tests on over 100 crystals, our DFT code's and VASP's mean charges of an element differed by 0.01 e in the median, and by about 0.3 e at most, in perchlorates, where our DFT code's match a calculation with all the electrons."}, "notes": ["Sites are numbered by element in the order of the structure's list, and are given only where an element's atoms differ by 0.05 e or more.", "A Bader charge is not an oxidation state: in a salt it's usually smaller, and in an alloy it also counts how the atoms share the space.", "Our own script averages the atoms' charges, and gives any maximum of the density on a bond between two like atoms of a non-metal or metalloid to those atoms.", "Electrons between the atoms, as in an electride, count as an atom's unless the density has a maximum there."], "caution": "The crystal's structure or ground state is in some doubt; see the notes after the results.", "values": {"mean_charges_e": {"Mg": 1.29, "In": -2.15}, "charges_of_unlike_sites_e": {"Mg1": 1.16, "Mg2": 1.32, "In1": -2.31, "In2": -2.06}, "mean_basin_volumes_Å3": {"Mg": 9.5, "In": 44.3}}, "structure": {"cell": {"a": 6.392, "b": 8.803, "c": 12.814}, "sites": [["Mg", "4a", 0, 0, 0], ["Mg", "16j", 0.25, 0.25, 0.1255], ["In", "4b", 0, 0, 0.5], ["In", "8i", 0, 0, 0.2416]], "relaxed_in": "r²SCAN", "starting_structure": "a calculated one from the Alexandria database"}, "ground_state": {"method": "r²SCAN", "program": "our DFT code", "energy_above_hull_meV_per_atom": 10, "magnetic_order": "none"}, "notes_on_the_results": {"notes": ["The remaining notes are on the crystal's structure and ground state.", "Learned potentials relaxed some other structures of this formula and put them higher, and DFT didn't calculate them, so one may still be lower."]}, "run_times": {"this_property": ["Our DFT code, r²SCAN single point with Bader charges (8 atoms, 480 k-points): 22 s on 4 vCPUs (AMD EPYC)."]}}